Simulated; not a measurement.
{"material": "amorphous SiO₂/largely crystalline HfO₂ with an oxide layer of 50% Eu and 50% Rb", "family": "dipole layers between amorphous silica and largely crystalline hafnia", "design": {"dopant": "Eu", "codopant": "Rb", "share": 50}, "added_cations_1e14_per_cm2": {"Eu": 3.63, "Rb": 3.63}, "method": "Learned potentials made this structure. NEP89 quenched the two films, and PET-MAD relaxed them, and then, with every mass set to 25 u, melted the middle of the stack at 5000 K, held it at 3200 K for 4.5 ps, cooled it to 1400 K in 9 ps and then to 100 K, and relaxed it. r²SCAN in VASP at 420 eV (PAW, Γ point, dipole correction) then relaxed it for up to 12 steps, towards 0.12 eV/Å. Atoms tagged 0 stayed where the potentials put them, and those tagged 2 moved as one body. A threshold shift is the vacuum step of a blank, which is the same stack with a layer of HfO₂, less this stack's. The learned potential is poor for open 4f shells, so it melted Y in place of Eu, and only the DFT relaxation tells the two apart. There Eu is trivalent, with its 4f electrons held in the core, so their levels are left out of the gap. Our DFT code has no PAW file of Eu, Gd or Yb with 4f in the core, so VASP calculated these cells. The undoped ones are our DFT code's.", "check_against_measurements": "This method missed its check: for six elements, differences between mean shifts were 0.32 V off, where 0.25 was allowed and predicting no change gives 0.44. That supports a large change's direction, and not its size. The other quantities are unchecked. No measured shift was compared for Eu. No measured shift was compared for Rb.", "limits": "There is no silicon channel, gate metal or fixed charge, and the layer was put at the interface by hand. The potentials have no explicit long-range electrostatics. PET-MAD's energies favour large dipoles more than r²SCAN's do, so it probably exaggerates differences between layers. The slab's free faces can set its gap. The melt's height is fixed by an assumed volume for each oxide, which the added thickness mostly repeats.", "note": "This is one small glass. Its step scatters from glass to glass by 0.6 to 1.2 V, depending on the layer, so only the mean of many is a prediction. A state's shares are of its weight inside VASP's PAW spheres, and another division would give other shares.", "zero_of_the_shifts": "The blank only adds HfO₂ to HfO₂, which should shift nothing, yet its vacuum step lies 0.26 ± 0.05 V from that of the stack with no layer, for an unknown cause. So the zero of these shifts is unsure by about that much, and those from the blank were mostly more negative than the measured ones.", "threshold_shift_of_all_cells_V": {"mean": -1.35, "standard_error": 0.097, "cells": 124, "mean_from_the_stack_with_no_layer": -1.085}, "r2SCAN": {"vacuum_step_hafnia_less_silica_eV": -2.333, "slab_gap_eV": 3.093, "highest_filled_state_shares": {"Si": 0.01, "O": 0.99, "Hf": 0.0, "Eu": 0.0, "Rb": 0.0}, "lowest_empty_state_shares": {"Si": 0.0, "O": 0.14, "Hf": 0.86, "Eu": 0.0, "Rb": 0.0}, "threshold_shift_V": 0.915, "largest_force_left_eV_per_angstrom": 0.113, "dopants": {"Eu": {"effective_coordination_number": 4.8, "oxygen_bond_angstrom": 2.267, "share_of_its_oxygens_on_Si": 0.58, "share_of_its_oxygens_on_Hf": 0.47}, "Rb": {"effective_coordination_number": 6.8, "oxygen_bond_angstrom": 3.015, "share_of_its_oxygens_on_Si": 0.77, "share_of_its_oxygens_on_Hf": 0.42}}, "Si_O_Si_bridges": 40, "oxygens_on_one_Si": 16, "O_O_bonds": 0}, "structure_from_the_learned_potentials": {"cell_angstrom": [10.5, 10.5, 29.0], "elements": "Si O O Si Si Si Si O O Si Si O Si O O O O O O Si O O Si O O O O Si O Si O Si O O O O O O Si O O O Si O Si O Si Si O Si O Si Si O O Si O O O O O O O Si O Si O O O O O O O O O Hf Hf Hf O O O Hf O Hf O Hf O Hf Hf Hf O O O Hf O O Hf Hf O O Hf Hf O O O Hf O O Hf O O Hf O O O O O Hf Hf O O Hf O O Hf O O Hf Hf O O O O O O O O O O O Hf O O O Eu O Rb O Eu Rb Eu O Rb O O O Rb O Eu O", "tags": "0001100000110101011101100110010111110111010011111000110111100100101010101212122222122221221121121121212111221112112121221122122221112112112111221111111111111111", "positions_angstrom": [[0.76, 0.581, 5.719], [4.452, 4.374, 7.885], [8.65, 3.185, 6.608], [2.232, 0.04, 16.879], [9.873, 4.228, 10.423], [4.683, 7.5, 6.418], [5.706, 1.906, 5.811], [0.191, 9.733, 6.426], [2.17, 0.05, 5.066], [8.631, 1.666, 6.019], [6.022, 7.358, 10.329], [4.414, 7.525, 10.128], [9.533, 9.768, 7.568], [4.496, 5.681, 16.616], [4.379, 6.017, 5.806], [0.826, 3.597, 10.936], [1.183, 1.844, 6.644], [1.883, 10.227, 10.774], [8.603, 1.91, 13.289], [7.699, 2.342, 11.974], [5.341, 3.475, 5.547], [5.812, 10.326, 9.198], [5.074, 6.607, 15.313], [3.704, 10.429, 7.321], [3.813, 7.754, 7.774], [4.562, 0.016, 11.522], [9.939, 5.749, 10.997], [9.352, 4.511, 7.212], [2.787, 3.875, 5.908], [2.293, 3.436, 11.603], [4.206, 8.718, 5.428], [9.633, 2.703, 14.314], [10.253, 9.888, 9.047], [9.194, 4.28, 14.311], [6.417, 7.472, 15.629], [7.155, 0.89, 11.315], [7.197, 1.58, 5.268], [6.536, 8.772, 11.074], [3.188, 4.389, 8.928], [6.239, 6.163, 11.345], [8.646, 0.603, 7.261], [3.473, 3.999, 10.5], [1.56, 3.396, 6.855], [2.054, 3.38, 8.401], [3.086, 7.316, 9.18], [0.677, 2.56, 13.995], [0.629, 6.75, 11.642], [3.192, 0.676, 10.863], [1.826, 8.32, 9.096], [7.62, 7.162, 7.567], [9.89, 1.242, 5.026], [4.726, 0.668, 8.351], [6.053, 10.304, 10.808], [1.99, 9.008, 16.546], [8.622, 8.436, 7.564], [0.858, 9.184, 10.021], [6.995, 7.032, 9.06], [3.715, 1.294, 9.454], [2.272, 1.001, 15.613], [9.582, 4.357, 8.808], [0.354, 4.46, 6.576], [0.112, 8.304, 11.18], [4.675, 0.869, 5.092], [4.265, 4.461, 6.26], [8.699, 3.234, 11.008], [3.661, 10.243, 5.696], [2.562, 5.836, 8.804], [8.454, 5.859, 6.983], [0.32, 6.651, 13.244], [5.608, 1.663, 7.428], [6.385, 3.142, 12.396], [6.298, 7.531, 6.68], [2.361, 1.097, 20.072], [6.551, 1.604, 23.972], [3.614, 0.216, 17.833], [5.113, 1.603, 22.446], [9.818, 1.821, 17.734], [10.368, 5.098, 22.442], [6.225, 10.352, 22.159], [8.996, 5.097, 23.91], [3.699, 6.858, 21.967], [10.363, 1.602, 22.443], [9.153, 0.202, 18.749], [5.111, 8.604, 22.452], [3.697, 10.356, 21.964], [7.698, 10.351, 23.544], [8.958, 3.343, 21.959], [1.525, 7.05, 19.953], [7.701, 6.851, 23.544], [7.702, 3.348, 23.542], [1.444, 5.218, 15.753], [3.481, 3.47, 18.893], [3.74, 8.608, 23.924], [9.958, 4.965, 18.529], [8.704, 3.233, 18.548], [8.951, 6.853, 21.96], [3.891, 10.163, 19.853], [0.602, 10.354, 19.788], [1.299, 8.603, 23.971], [0.773, 5.029, 20.312], [2.448, 6.853, 23.549], [7.339, 3.534, 20.045], [6.234, 3.351, 22.151], [0.062, 1.766, 20.34], [4.389, 2.578, 16.203], [4.834, 1.988, 17.981], [0.985, 3.35, 22.151], [6.557, 5.099, 23.972], [1.805, 3.032, 19.973], [3.812, 7.565, 15.075], [0.556, 6.716, 18.282], [2.45, 3.351, 23.545], [6.088, 3.532, 18.431], [9.048, 5.518, 16.866], [0.978, 6.853, 22.158], [5.411, 8.79, 20.303], [0.976, 10.354, 22.158], [7.077, 6.93, 20.106], [2.446, 10.354, 23.548], [8.992, 8.603, 23.915], [7.882, 8.464, 19.191], [10.219, 5.865, 14.997], [3.741, 1.603, 23.92], [3.706, 3.349, 21.963], [4.744, 5.197, 18.565], [6.226, 6.854, 22.161], [1.305, 5.1, 23.971], [10.362, 8.604, 22.444], [5.117, 5.1, 22.447], [7.573, 1.674, 20.464], [5.399, 5.531, 14.169], [10.499, 8.502, 20.405], [8.948, 10.354, 21.957], [0.743, 3.315, 18.205], [5.038, 1.284, 20.181], [6.552, 8.602, 23.974], [2.274, 8.973, 19.667], [9.497, 7.662, 15.439], [1.299, 1.606, 23.973], [0.975, 0.511, 17.854], [7.244, 10.46, 19.59], [6.348, 6.494, 18.349], [3.745, 5.102, 23.916], [8.991, 1.598, 23.917], [4.982, 4.748, 12.267], [2.854, 4.057, 12.99], [0.699, 9.669, 13.912], [6.364, 0.566, 17.961], [2.486, 6.942, 16.724], [7.983, 7.376, 12.988], [2.464, 3.183, 15.068], [9.357, 2.047, 15.832], [4.866, 10.139, 14.807], [8.421, 5.397, 19.848], [3.167, 6.415, 18.922], [2.678, 1.865, 11.801], [6.878, 3.716, 15.657], [2.128, 6.587, 11.191], [8.036, 7.514, 17.002], [5.726, 5.146, 20.426]]}, "structure_after_r2SCAN": {"cell_angstrom": [10.5, 10.5, 29.0], "elements": "Si O O Si Si Si Si O O Si Si O Si O O O O O O Si O O Si O O O O Si O Si O Si O O O O O O Si O O O Si O Si O Si Si O Si O Si Si O O Si O O O O O O O Si O Si O O O O O O O O O Hf Hf Hf O O O Hf O Hf O Hf O Hf Hf Hf O O O Hf O O Hf Hf O O Hf Hf O O O Hf O O Hf O O Hf O O O O O Hf Hf O O Hf O O Hf O O Hf Hf O O O O O O O O O O O Hf O O O Eu O Rb O Eu Rb Eu O Rb O O O Rb O Eu O", "tags": "0001100000110101011101100110010111110111010011111000110111100100101010101212122222122221221121121121212111221112112121221122122221112112112111221111111111111111", "positions_angstrom": [[0.76, 0.581, 5.719], [4.452, 4.374, 7.885], [8.65, 3.185, 6.608], [2.192, 0.452, 16.859], [9.865, 4.273, 10.412], [4.683, 7.5, 6.418], [5.706, 1.906, 5.811], [0.191, 9.733, 6.426], [2.17, 0.05, 5.066], [8.631, 1.666, 6.019], [6.095, 7.388, 10.349], [4.476, 7.36, 10.13], [9.533, 9.768, 7.568], [4.394, 6.036, 16.599], [4.379, 6.017, 5.806], [0.804, 3.612, 10.913], [1.183, 1.844, 6.644], [1.857, 10.349, 10.793], [8.582, 2.06, 13.324], [7.671, 2.439, 11.993], [5.341, 3.475, 5.547], [5.817, 10.361, 9.21], [4.981, 6.866, 15.228], [3.704, 10.429, 7.321], [3.813, 7.754, 7.774], [4.556, 0.086, 11.529], [9.992, 5.807, 10.942], [9.352, 4.511, 7.212], [2.787, 3.875, 5.908], [2.275, 3.519, 11.568], [4.206, 8.718, 5.428], [9.586, 2.942, 14.309], [10.269, 9.928, 9.031], [9.125, 4.513, 14.263], [6.394, 7.644, 15.484], [7.15, 0.963, 11.35], [7.197, 1.58, 5.268], [6.519, 8.85, 11.048], [3.165, 4.422, 8.89], [6.453, 6.304, 11.452], [8.646, 0.603, 7.261], [3.454, 4.053, 10.459], [1.56, 3.396, 6.855], [2.054, 3.38, 8.401], [3.09, 7.307, 9.205], [0.63, 2.805, 13.988], [0.666, 6.824, 11.57], [3.194, 0.767, 10.867], [1.93, 8.438, 9.12], [7.62, 7.162, 7.567], [9.89, 1.242, 5.026], [4.726, 0.668, 8.351], [6.051, 10.382, 10.815], [1.933, 9.432, 16.501], [8.622, 8.436, 7.564], [0.897, 9.269, 10.0], [7.028, 7.036, 9.068], [3.723, 1.336, 9.446], [2.283, 1.386, 15.585], [9.582, 4.357, 8.808], [0.354, 4.46, 6.576], [0.14, 8.375, 11.141], [4.675, 0.869, 5.092], [4.265, 4.461, 6.26], [8.67, 3.32, 11.022], [3.661, 10.243, 5.696], [2.517, 5.861, 8.736], [8.454, 5.859, 6.983], [0.382, 6.728, 13.172], [5.608, 1.663, 7.428], [6.343, 3.224, 12.402], [6.298, 7.531, 6.68], [2.299, 1.503, 20.046], [6.492, 2.018, 23.922], [3.561, 0.623, 17.83], [5.054, 2.017, 22.396], [9.768, 2.214, 17.755], [10.31, 5.512, 22.392], [6.166, 10.766, 22.109], [8.937, 5.511, 23.86], [3.641, 7.272, 21.916], [10.304, 2.016, 22.393], [9.112, 0.603, 18.772], [5.052, 9.018, 22.402], [3.639, 10.77, 21.913], [7.64, 10.765, 23.494], [8.899, 3.757, 21.908], [1.428, 7.452, 19.911], [7.642, 7.265, 23.494], [7.643, 3.762, 23.492], [1.341, 5.535, 15.746], [3.409, 3.845, 18.858], [3.681, 9.022, 23.874], [9.869, 5.356, 18.504], [8.646, 3.631, 18.551], [8.892, 7.267, 21.909], [3.805, 10.567, 19.827], [0.55, 10.758, 19.763], [1.24, 9.017, 23.921], [0.672, 5.43, 20.282], [2.39, 7.267, 23.498], [7.263, 3.956, 20.001], [6.175, 3.765, 22.1], [0.012, 2.178, 20.299], [4.407, 2.92, 16.198], [4.808, 2.372, 17.968], [0.926, 3.764, 22.101], [6.498, 5.513, 23.922], [1.739, 3.437, 19.929], [3.774, 7.898, 14.983], [0.422, 7.129, 18.276], [2.391, 3.764, 23.495], [6.012, 3.945, 18.42], [9.002, 5.844, 16.807], [0.919, 7.266, 22.108], [5.333, 9.188, 20.284], [0.917, 10.768, 22.107], [6.941, 7.364, 20.035], [2.387, 10.768, 23.498], [8.933, 9.017, 23.864], [7.787, 8.876, 19.162], [10.155, 6.107, 14.918], [3.682, 2.017, 23.87], [3.648, 3.763, 21.912], [4.645, 5.585, 18.531], [6.167, 7.268, 22.11], [1.246, 5.514, 23.921], [10.304, 9.017, 22.394], [5.059, 5.514, 22.397], [7.497, 2.102, 20.44], [5.161, 5.673, 14.172], [10.444, 8.924, 20.374], [8.889, 10.767, 21.907], [0.671, 3.718, 18.188], [4.985, 1.658, 20.148], [6.493, 9.016, 23.924], [2.21, 9.363, 19.611], [9.533, 7.943, 15.319], [1.24, 2.02, 23.922], [0.929, 0.924, 17.834], [7.196, 10.884, 19.576], [6.221, 6.907, 18.298], [3.686, 5.516, 23.866], [8.933, 2.011, 23.867], [4.987, 4.914, 12.18], [2.788, 4.248, 12.909], [0.724, 10.144, 13.787], [6.344, 0.979, 17.944], [2.38, 7.331, 16.663], [8.161, 7.812, 12.871], [2.472, 3.579, 15.041], [9.309, 2.363, 15.86], [4.795, 10.492, 14.681], [8.31, 5.833, 19.769], [3.058, 6.778, 18.91], [2.716, 1.964, 11.823], [6.847, 4.08, 15.663], [2.163, 6.684, 11.066], [8.013, 7.886, 16.908], [5.628, 5.562, 20.39]]}, "run_times": ["melt and quench of 2 cells with the learned potential PET-MAD, 64 runs (160 atoms): 1,997 to 6,272 s each on 4 vCPUs (AMD EPYC, Intel Xeon).", "r²SCAN relaxation in VASP, 124 runs (160 atoms): 859 to 5,820 s each on 16 vCPUs (AMD EPYC, Intel Xeon).", "HSE06 single point in VASP, 4 runs (160 atoms): 1,174 to 1,704 s each on 16 vCPUs (AMD EPYC).", "r²SCAN relaxation in VASP, with no result as it passed its time limit: 24,004 s on 16 vCPUs (AMD EPYC)."]}